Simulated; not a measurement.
{"formula": "HgIn2S4", "space_group": "Fd-3m", "property": "the gap in a hybrid made for molecules, with unscreened exchange at long range", "method": {"name": "a long-range corrected hybrid, starting from the crystal as relaxed in r²SCAN", "program": "dft", "settings": {"hybrid": "CAM-B3LYP"}, "run_in": "CAM-B3LYP", "as_run": ["The DFT code calculated the crystal as relaxed in r²SCAN, with no atom moved, in CAM-B3LYP, which has 19% exact exchange at short range and 65% at long range, with parameters fitted to molecules."], "in_general": "CAM-B3LYP (Yanai et al., 2004) and LC-ωPBE (Vydrov and Scuseria, 2006) lack a crystal's screening. Spin–orbit coupling and zero-point motion are left out. Allowing for those, in our tests CAM-B3LYP's gaps were 1 to 3 eV too wide in semiconductors and main-group oxides, and LC-ωPBE's 4 to 5, reaching 5 and 7 with partly filled d shells. CAM-B3LYP was within about 1 eV in alkali halides and alkaline-earth fluorides. The DFT code gives the levels and the moments. Our own scripts find the band edges, taking levels between the k-mesh's points from a like hybrid of shorter range."}, "notes": ["The DFT code calculated the crystal as relaxed in r²SCAN, with no atom moved, in CAM-B3LYP, which has 19% exact exchange at short range and 65% at long range, with parameters fitted to molecules."], "values": {"band_gap_by_CAM-B3LYP_in_eV": 3.87}, "structure": {"origin_choice": 2, "cell": {"a": 10.943}, "sites": [["Hg", "8a", 0.125, 0.125, 0.125], ["In", "16d", 0.5, 0.5, 0.5], ["S", "32e", 0.2601, 0.2601, 0.2601]], "relaxed_in": "r²SCAN", "starting_structure": "a measured one from the Crystallography Open Database"}, "notes_on_the_results": {"notes": ["Band gap (CAM-B3LYP): 3.87 eV, indirect, from a point near k = (0.56, 0.56, 0) to Γ. The least direct gap is 4.17 eV, at Γ. r²SCAN's own gap is 0.93 eV, and its least direct gap is 1.20 eV. Here k is in the reciprocal axes of the conventional cell."]}, "run_times": {"this_calculation": ["CAM-B3LYP single point (14 atoms, 4×4×4 k-mesh): 54 s on 16 vCPUs (Intel Xeon).", "The DFT code, double-range-separated hybrid single point with band energies (14 atoms, 4×4×4 k-mesh, bands at 1 k-point): 38 s on 16 vCPUs (AMD EPYC).", "Together these used 25 vCPU-minutes."]}}